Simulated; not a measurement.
{"material": "amorphous Ta₇₃Zn₁₈W₉ oxide", "family": "optical oxide films and glasses", "design": {"base": "Ta", "second": "W", "second_percent": 9, "third": "Zn", "third_percent": 18, "fourth": null, "fourth_percent": 0}, "nominal_atomic_percent": {"O": 69.47, "Ta": 22.29, "W": 2.75, "Zn": 5.5}, "method": "One cell of this glass, which learned potentials quenched from the melt and DFT then relaxed. One cell's values scatter about the glass's. Springs kept the hot anions from pairing. So fast a quench leaves more disorder than a real glass has, and the composition may really crystallise or unmix. VASP then calculated the cells in r²SCAN+rVV10 at one k-point, without spin. A cell counts as relaxed if no force is over 0.15 eV/Å. A learned potential proposes how the ions follow a strain or a field, and directions in which it slides are pinned. That can leave one cell's modulus a fifth too high. The moduli are Voigt's averages, an upper bound. Neighbours are counted within 1.32 times the cation's usual distance to its three nearest anions, and their means are over the cations. The mean bond length averages each kind of bond's median. The formation energy is from the elements' crystals and molecules, whose runs had their own cutoff and k-meshes, with no correction. The electrons' responses are plain r²SCAN's. The spectrum is of independent electrons on a finer mesh, with the empty bands raised by HSE06's shift. Tauc's line is fitted where α is 30,000 to 200,000 per cm, and no gap is given where it ends well below the cells' lowest transitions. The index is at 633 nm, from ε∞ in a finite field, with that spectrum's dispersion.", "check_against_measurements": {"summary": "Against measurements on dense films and bulk glasses of oxides and oxynitrides, this method's mean error, and its root-mean-square error in a change, were: density 1% low and 5% (45 cases); Young's modulus 18% low and 21% (29 cases); index 1% high and 3% (34 cases); dielectric constant κ 3% low and 37% (76 cases); Tauc gap 13% low and 23% (31 cases, and 1 with no value). Over amorphous materials of all sorts, they were 1% high and 2% for 50 bond lengths, and 1% high and 13% for 53 coordination numbers. No formation energy or thermal conductivity was compared.", "properties": {"density": {"bar": "met", "least_change_taken_as_resolved": "12%"}, "Young's modulus": {"bar": "missed, with an error in a change of 21% (23% among films), against a bar of 11% and 64% for predicting no change", "least_change_taken_as_resolved": "26%"}, "refractive index": {"bar": "missed, with an error in a change of 4.1% among films, against a bar of 3.5% and 19% for predicting no change", "least_change_taken_as_resolved": "7%"}, "dielectric constant κ": {"bar": "missed, with an error in a change of 37% (45% among films), against a bar of 15% and 90% for predicting no change", "least_change_taken_as_resolved": "57%"}, "Tauc gap": {"bar": "missed, with an error in a change of 23%, against a bar of 9% and 39% for predicting no change", "least_change_taken_as_resolved": "26%"}, "mean bond length": {"bar": "missed, with an error in a change of 2.7% among films, against a bar of 2% and 22% for predicting no change", "least_change_taken_as_resolved": "4%"}, "mean coordination number": {"bar": "missed, with an error in a change of 13% (15% among films), against a bar of 10% and 69% for predicting no change", "least_change_taken_as_resolved": "17%"}}}, "atoms_in_the_cell": {"O": 67, "Ta": 22, "W": 2, "Zn": 6}, "density_g_per_cm3": 7.327, "youngs_modulus_gpa": 85.331, "mean_coordination": 5.4, "mean_bond_length_angstrom": 1.97, "formation_energy_ev_per_atom": -2.772, "bulk_modulus_gpa": 66.471, "shear_modulus_gpa": 33.176, "failures": [], "structure_from_the_learned_potential": {"cubic_cell_side_angstrom": 11.04, "positions_angstrom": {"O": [[8.327, 1.35, 3.674], [7.445, 8.438, 9.674], [10.254, 10.869, 4.262], [1.841, 0.459, 5.073], [0.979, 2.28, 0.271], [5.401, 2.153, 2.795], [0.831, 4.793, 5.46], [1.712, 7.393, 9.997], [4.555, 8.801, 10.934], [1.141, 5.861, 1.918], [8.287, 9.395, 3.54], [3.807, 2.441, 4.858], [3.393, 5.072, 10.549], [2.989, 7.86, 1.93], [4.179, 0.154, 6.238], [1.311, 9.106, 3.649], [4.926, 7.546, 6.217], [4.559, 5.078, 5.109], [4.555, 2.527, 0.248], [10.147, 7.853, 2.001], [8.175, 6.872, 3.846], [6.203, 7.859, 1.976], [4.747, 4.712, 2.189], [9.948, 4.543, 3.075], [10.663, 8.38, 5.756], [6.822, 3.643, 0.367], [6.015, 5.804, 10.535], [6.826, 5.533, 6.849], [2.895, 6.937, 4.525], [8.356, 6.071, 9.236], [10.163, 9.257, 8.835], [0.988, 9.331, 0.941], [2.355, 9.225, 6.131], [6.909, 4.4, 3.64], [5.021, 9.302, 8.564], [2.441, 3.801, 3.222], [4.974, 10.679, 1.874], [2.137, 0.946, 2.343], [1.133, 4.608, 9.253], [8.139, 3.456, 8.171], [5.712, 0.161, 10.462], [8.695, 3.417, 5.427], [8.233, 9.558, 1.082], [10.323, 6.663, 7.846], [2.52, 1.993, 7.093], [0.391, 2.64, 4.069], [6.088, 2.814, 5.578], [8.552, 0.314, 9.333], [4.498, 3.858, 7.551], [0.46, 10.809, 7.028], [0.342, 0.06, 10.011], [8.094, 8.321, 6.93], [4.28, 6.468, 8.489], [10.691, 2.178, 8.715], [10.435, 0.417, 1.673], [4.447, 9.137, 3.853], [7.532, 0.932, 1.276], [9.448, 5.805, 5.782], [2.922, 10.941, 11.034], [9.59, 4.07, 10.799], [1.859, 6.465, 7.27], [8.222, 6.22, 1.155], [4.0, 0.897, 8.588], [2.456, 9.955, 8.704], [9.138, 1.064, 6.772], [6.242, 1.441, 7.58], [0.452, 6.693, 4.067]], "Ta": [[10.13, 0.318, 8.482], [8.583, 4.985, 4.241], [7.896, 5.082, 10.816], [1.031, 7.767, 2.28], [1.164, 0.219, 0.748], [4.617, 8.794, 1.795], [2.453, 6.035, 9.111], [8.814, 0.03, 2.529], [7.706, 2.344, 6.809], [5.698, 1.233, 1.182], [2.139, 1.959, 3.88], [4.584, 2.052, 6.754], [5.145, 3.728, 3.882], [0.284, 6.493, 6.164], [5.047, 5.575, 6.876], [0.813, 4.79, 3.518], [2.512, 0.134, 7.141], [0.522, 9.963, 5.136], [4.907, 4.385, 0.381], [0.102, 3.313, 10.09], [8.243, 7.957, 2.121], [8.868, 7.912, 8.505]], "W": [[4.188, 10.437, 9.621], [3.663, 8.295, 5.208]], "Zn": [[0.969, 9.122, 9.747], [5.612, 7.602, 9.654], [8.683, 5.171, 7.481], [8.643, 8.31, 5.145], [9.836, 1.804, 4.81], [7.475, 10.25, 10.44]]}}, "structure_relaxed_by_dft": {"cubic_cell_side_angstrom": 10.962, "positions_angstrom": {"O": [[8.139, 1.298, 3.671], [7.411, 8.313, 9.703], [10.156, 10.85, 4.243], [1.821, 0.428, 5.041], [1.071, 2.266, 0.256], [5.36, 2.187, 2.738], [0.865, 4.725, 5.419], [1.623, 7.322, 9.972], [4.615, 8.774, 10.829], [1.202, 5.795, 1.874], [8.263, 9.301, 3.514], [3.8, 2.384, 4.852], [3.28, 5.064, 10.492], [2.998, 7.923, 1.867], [4.128, 0.1, 6.211], [1.237, 9.074, 3.562], [4.937, 7.527, 6.163], [4.458, 5.059, 5.109], [4.402, 2.515, 0.228], [10.084, 7.699, 1.909], [8.134, 6.825, 3.833], [6.163, 7.798, 1.983], [4.684, 4.762, 2.178], [9.877, 4.496, 3.035], [10.542, 8.303, 5.691], [6.696, 3.455, 0.405], [5.967, 5.646, 10.409], [6.772, 5.513, 6.823], [2.951, 6.999, 4.398], [8.352, 5.967, 9.242], [10.085, 9.203, 8.813], [0.924, 9.252, 0.876], [2.29, 9.14, 6.082], [6.81, 4.391, 3.65], [5.08, 9.3, 8.474], [2.518, 3.768, 3.252], [5.21, 10.673, 1.786], [2.186, 0.904, 2.328], [1.08, 4.584, 9.122], [8.017, 3.405, 8.17], [5.703, 0.28, 10.326], [8.632, 3.371, 5.405], [8.184, 9.506, 1.107], [10.278, 6.622, 7.809], [2.449, 1.989, 6.999], [0.393, 2.618, 3.954], [6.016, 2.81, 5.593], [8.456, 0.312, 9.269], [4.429, 3.852, 7.564], [0.438, 10.701, 6.99], [0.384, 0.115, 9.912], [8.005, 8.266, 6.95], [4.234, 6.484, 8.456], [10.587, 2.175, 8.631], [10.422, 0.435, 1.7], [4.437, 9.228, 3.81], [7.643, 1.007, 1.166], [9.377, 5.731, 5.763], [2.95, 10.782, 0.053], [9.519, 3.929, 10.796], [1.879, 6.451, 7.172], [8.102, 6.066, 1.177], [3.873, 0.931, 8.546], [2.493, 9.811, 8.654], [9.047, 1.004, 6.722], [6.157, 1.377, 7.566], [0.488, 6.634, 4.021]], "Ta": [[10.031, 0.315, 8.403], [8.51, 4.929, 4.205], [7.824, 4.913, 10.758], [1.066, 7.724, 2.194], [1.176, 0.244, 0.737], [4.656, 8.85, 1.791], [2.39, 6.015, 9.035], [8.755, 0.032, 2.508], [7.605, 2.287, 6.786], [5.806, 1.395, 1.074], [2.141, 1.91, 3.864], [4.505, 2.055, 6.759], [5.028, 3.725, 3.842], [0.284, 6.43, 6.094], [4.988, 5.57, 6.852], [0.835, 4.74, 3.47], [2.474, 0.108, 7.116], [0.484, 9.88, 5.087], [4.783, 4.355, 0.377], [0.123, 3.272, 10.017], [8.197, 7.852, 2.097], [8.825, 7.822, 8.496]], "W": [[4.194, 10.363, 9.567], [3.688, 8.332, 5.164]], "Zn": [[0.946, 9.074, 9.708], [5.598, 7.518, 9.578], [8.615, 5.097, 7.458], [8.506, 8.278, 5.155], [9.722, 1.827, 4.717], [7.407, 10.17, 10.387]]}}, "run_times": ["melt and quench on the learned potential PET-MAD-S 1.6 (with VASP's single points, to correct its pressure), 6 runs (97 to 101 atoms): 7,798 to 8,790 s each on 4 vCPUs (AMD EPYC).", "r²SCAN+rVV10 relaxation in VASP, 6 runs (97 to 101 atoms): 924 to 3,893 s each on 16 vCPUs (AMD EPYC, Intel Xeon).", "r²SCAN response to a field in VASP, 4 runs (97 to 101 atoms): 2,451 to 6,318 s each on 16 vCPUs (AMD EPYC, Intel Xeon).", "r²SCAN+rVV10 force constants in VASP, 4 runs (97 to 101 atoms): 928 to 3,127 s each on 16 vCPUs (AMD EPYC, Intel Xeon).", "r²SCAN+rVV10 elastic constants in VASP, 6 runs (97 to 101 atoms): 1,688 to 3,969 s each on 16 vCPUs (AMD EPYC, Intel Xeon).", "HSE06 levels in VASP, 4 runs (97 to 101 atoms): 282 to 401 s each on 16 vCPUs (AMD EPYC, Intel Xeon).", "r²SCAN optical spectrum in VASP, 4 runs (97 to 101 atoms): 633 to 1,868 s each on 16 vCPUs (AMD EPYC, Intel Xeon).", "r²SCAN response to a field in VASP (again, by damped steps, as the Born charges had missed their sum rule) (99 atoms): 6,030 s on 16 vCPUs (AMD EPYC)."]}